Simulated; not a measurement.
{"formula": "Ba2CaWO6", "space_group": "I4/m", "property": "Seebeck coefficient against doping and temperature", "of": {"carriers": "holes"}, "method": {"name": "Boltzmann equation at a constant relaxation time, on HSE06's bands with spin–orbit coupling, as our own script fitted them to its levels and r²SCAN's", "program": "The DFT code and BoltzTraP2 26.3.1"}, "notes": ["BoltzTraP2 interpolated the bands from 278 k-points that symmetry leaves distinct, and misses further points near the edges by about 1 meV.", "Each mass is that of one parabolic band with as many holes and the same conductivity or Seebeck coefficient.", "The values without an axis are for grains of all orientations side by side.", "While one sign of carrier conducts, the coefficient depends on how the relaxation time changes with energy, and not on its length. The second set of values has scattering in proportion to the density of states, which in doped crystals missed measurements by more, nearly always falling short, and sometimes had the wrong sign.", "Doping only moves the Fermi level in the static crystal's bands, which is crude at 10²¹ per cm³. Phonon drag and polarons are left out, and whether the crystal can be so doped or so heated isn't calculated.", "The remaining notes are on the crystal's structure and ground state.", "In a wide-gap oxide of Ti, V, Nb, Ta, Mo or W, the gap in r²SCAN is typically 0 to 15% below the measured edge of absorption, by our tests."], "caution": "Some of these results are doubtful; see the notes after them.", "structure": {"cell": {"a": 5.928, "c": 8.44}, "sites": [["Ba", "4d", 0, 0.5, 0.25], ["Ca", "2a", 0, 0, 0], ["W", "2b", 0, 0, 0.5], ["O", "4e", 0, 0, 0.2716], ["O", "8h", 0.2442, 0.2998, 0]], "relaxed_in": "r²SCAN", "starting_structure": "a measured one from the Crystallography Open Database"}, "values": {"net_doping_per_cm3": [1e+18, 1e+19, 1e+20, 1e+21], "seebeck_coefficient_microvolt_per_K": {"300 K": [780, 582, 384, 188], "600 K": [838, 640, 442, 244], "900 K": [870, 672, 473, 275]}, "seebeck_coefficient_with_scattering_by_density_of_states_microvolt_per_K": {"300 K": [751, 552, 356, 166], "600 K": [819, 621, 422, 226], "900 K": [855, 657, 459, 261]}, "seebeck_coefficient_by_axis_microvolt_per_K": {"a": {"300 K": [785, 586, 388, 194], "600 K": [843, 645, 446, 248], "900 K": [873, 675, 476, 278]}, "c": {"300 K": [774, 576, 377, 179], "600 K": [831, 633, 434, 237], "900 K": [865, 666, 468, 270]}}, "conductivity_over_relaxation_time_1e18_per_ohm_m_s": {"300 K": [0.0095, 0.095, 0.95, 9.3], "600 K": [0.0083, 0.083, 0.83, 8.1], "900 K": [0.0072, 0.072, 0.71, 7.0]}, "conductivity_over_relaxation_time_by_axis_1e18_per_ohm_m_s": {"a": {"300 K": [0.0085, 0.085, 0.84, 8.4], "600 K": [0.0077, 0.077, 0.77, 7.6], "900 K": [0.0068, 0.068, 0.67, 6.6]}, "c": {"300 K": [0.012, 0.12, 1.2, 11], "600 K": [0.0095, 0.095, 0.95, 9.2], "900 K": [0.008, 0.08, 0.79, 7.7]}}, "fermi_level_below_the_valence_band_top_eV": {"300 K": [-0.17, -0.11, -0.05, 0.02], "600 K": [-0.4, -0.28, -0.16, -0.03], "900 K": [-0.64, -0.46, -0.28, -0.09]}, "conductivity_mass_in_electron_masses": {"300 K": [3.0, 3.0, 3.0, 3.0], "600 K": [3.4, 3.4, 3.4, 3.5], "900 K": [3.9, 3.9, 3.9, 4.0]}, "seebeck_mass_in_electron_masses": {"300 K": [9.2, 9.2, 9.2, 8.6], "600 K": [7.2, 7.2, 7.2, 6.9], "900 K": [6.2, 6.2, 6.1, 6.0]}, "highest_power_factor_over_relaxation_time_1e10_W_per_m_K2_s": {"300 K": 33, "600 K": 48, "900 K": 53}, "doping_at_that_power_factor_per_cm3": {"300 K": 1e+21, "600 K": 1e+21, "900 K": 1e+21}, "seebeck_coefficient_at_that_power_factor_microvolt_per_K": {"300 K": 188, "600 K": 244, "900 K": 275}, "gap_of_these_bands_eV": 4.33}, "ground_state": {"method": "r²SCAN", "program": "dft", "energy_above_hull_meV_per_atom": 0, "magnetic_order": "none"}, "notes_on_the_results": {"notes": ["The bands are r²SCAN's, corrected by a fit to HSE06's own levels at 54 k-points. Near the edges the fit misses a point that is left out of it by about 1 meV, on average.", "The bands have a gap of 4.33 eV, against a gap of 3.32 eV in r²SCAN with spin–orbit coupling.", "Within 0.3 eV of their top, the valence bands have maxima at the zone-boundary point k = (0, 0, 1) (one valley), at Γ (one valley, shared by 2 bands, 0.01 eV lower), at a point near k = (0, 0, 0.19) (one valley, 0.11 eV lower), at Γ (one valley, 0.25 eV lower) and further off at other points. Here k is in the reciprocal axes of the conventional cell. Valleys with a barrier of under 15 meV between them count as one.", "The highest power factor is sought among the dopings of 10¹⁷ to 10²¹ per cm³ that give the coefficient the carriers' own sign, and leave the Fermi level within 0.5 eV of the gap. At 300, 600 and 900 K it is still rising at one of those limits."], "on_the_method": {"known_error": "In our only tests with gaps over 1 eV in r²SCAN, on three oxides and TiCoSb, whose gaps reach 2.2 eV, it fell short of all 14 measured coefficients, typically by a third."}}, "run_times": {"this_property": ["r²SCAN+SOC single point with band energies, 5 runs (10 atoms, 4×4×4 k-mesh): from 10 s (bands at 40 k-points) to 21 s (bands at 102 k-points) on 16 vCPUs (AMD EPYC), summing to 73 s.", "r²SCAN+SOC single point with band energies, 2 runs (10 atoms, 4×4×4 k-mesh): 15 s (bands at 7 k-points) and 18 s (bands at 6 k-points) on 4 vCPUs (AMD EPYC).", "Gaussian-process model of a hybrid's correction to the bands, 3 runs: 2 to 3 s each on 4 vCPUs (Intel Xeon), summing to 7 s.", "HSE06+SOC single point with band energies, 2 runs (10 atoms, 3×3×3 k-mesh, light settings): 1.7 min (bands at 20 k-points) and 1.7 min (bands at 28 k-points) on 16 vCPUs (AMD EPYC).", "BoltzTraP2, band interpolation and Boltzmann transport (10 atoms, 12 bands, 278 irreducible k-points): 8 s on 4 vCPUs (Intel Xeon).", "BoltzTraP2, band interpolation and search for valleys (10 atoms, 12 bands, 278 irreducible k-points): 4 s on 4 vCPUs (AMD EPYC).", "Together these used 77 vCPU-minutes."]}}